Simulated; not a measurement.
{"material": "amorphous Al₀.₉Sn₀.₁O₁.₅₅ on GaN", "family": "amorphous insulators on GaN and silicon carbide", "design": {"channel": "GaN", "host": "Al", "guest": "Sn", "share": 0.1, "nitrogen": 0}, "what": "one periodic stack of amorphous Al₀.₉Sn₀.₁O₁.₅₅ and GaN(0001), with two interfaces", "formula": "Al46Ga120Sn5H18N120O88", "method": "Quenched from the melt with the learned potential PET-MAD, and partly relaxed in r²SCAN with the channel's inner planes held. The barriers use this stack's line-up, HSE06 edges for the channel, and dielectric-dependent PBE0 edges for the vibrating glass. The channel is two mirrored halves, whose backs are capped with hydrogen and face each other across a gap.", "check_against_measurements": {"summary": "Barriers for holes were compared with 18 photoemission values from three groups, mostly of simple oxides on GaN. A change of insulator within one group's values was 0.63 eV off, against 1.03 eV for predicting no change, but among the metal oxides alone it was hardly better than predicting no change. Barriers for electrons failed the same check (1.6 eV off, no better than no change), and oxynitrides, the interface's own dipole and the other properties are unchecked.", "properties": {"barrier for holes": {"bar": "missed, with an error in a change of 0.63 eV, where 0.5 was allowed and predicting no change gives 1.03", "least_change_taken_as_resolved": "0.65 eV"}}, "failed": {"barrier for electrons": "an error in a change of 1.63 eV, against a bar of 0.50 and 1.60 for predicting no change"}}, "known_limit": "Against 12 measured cases on GaN and SiC, ten of this method's conduction edges were within about 0.8 eV, as often high as low. MgO's was about 3 eV too low, and that of an oxide of Al and Ti 1.5 eV too high. So a change in the barrier for electrons between insulators was no better than predicting none.", "caveats": ["By our own rule, a cell is partly crystallised if its cations' strongest Bragg peak is over half a perfect crystal's. Glassy ones have 0.15 to 0.4 of it, and some lie between.", "The hybrid's gaps of these glasses can miss those of real films by about 2 eV either way. Silica's is 9.9 eV against a measured 8.9 (Afanas'ev and Stesmans, 2000), and MgO's barriers on GaN are 2.3 eV for holes and 0.1 for electrons, against a measured 1.2 and 2.8 (Supardan and colleagues, 2019)."], "against_photoemission": "This very pair wasn't compared. In the check's Al₂O₃ on GaN, the insulator's conduction edge over the channel's valence edge is 0.13 eV above the median of 3 series of measurements (whose values span 0.8 eV), and the barrier for holes is within 0.1 eV of the median of 2 series of measurements (whose values span 0.8 eV). This design may miss by another amount.", "quench_ps": 13.8, "partly_crystallised": false, "strongest_bragg_peak_of_the_cations": 0.156, "barriers_ev": {"electrons": 0.65, "holes": 2.233}, "r2scan_gap_at_one_k_point_ev": 1.618, "largest_force_left_ev_angstrom": 0.066, "structure_from_learned_potential": {"lattice_angstrom": [[9.567, 5.524, 0.0], [-9.567, 5.524, 0.0], [0.0, 0.0, 45.699]], "sites_fractional": [["Ga", 0.9987, 0.5011, 0.6137], ["Ga", 0.1641, 0.8324, 0.6102], ["Ga", 0.9991, 0.0047, 0.6128], ["Ga", 0.1646, 0.338, 0.6109], ["Ga", 0.3349, 0.6719, 0.6153], ["Ga", 0.3358, 0.1764, 0.6155], ["Ga", 0.4999, 0.503, 0.616], ["Ga", 0.6605, 0.8373, 0.6132], ["Ga", 0.4947, 0.0037, 0.6147], ["Ga", 0.6611, 0.3349, 0.6151], ["Ga", 0.8272, 0.6729, 0.6132], ["Ga", 0.8259, 0.1671, 0.6156], ["N", 0.1643, 0.6653, 0.5987], ["N", 0.3296, 0.0067, 0.6002], ["N", 0.1671, 0.1705, 0.5995], ["N", 0.336, 0.5046, 0.6001], ["N", 0.4934, 0.8395, 0.5993], ["N", 0.4987, 0.3383, 0.5998], ["N", 0.6615, 0.6677, 0.5989], ["N", 0.8319, 0.0029, 0.6002], ["N", 0.6611, 0.1692, 0.5999], ["N", 0.8308, 0.5041, 0.6017], ["N", 0.9968, 0.8358, 0.5993], ["N", 0.9935, 0.332, 0.5993], ["Ga", 0.1668, 0.6656, 0.5568], ["Ga", 0.3341, 0.0021, 0.5574], ["Ga", 0.1675, 0.1669, 0.557], ["Ga", 0.3353, 0.5016, 0.5575], ["Ga", 0.4985, 0.834, 0.5573], ["Ga", 0.4999, 0.3343, 0.5576], ["Ga", 0.6653, 0.6661, 0.5571], ["Ga", 0.8329, 0.0005, 0.5575], ["Ga", 0.6659, 0.1668, 0.5577], ["Ga", 0.8327, 0.5002, 0.558], ["Ga", 0.9991, 0.8335, 0.5567], ["Ga", 0.9982, 0.3325, 0.5571], ["N", 0.0, 0.5, 0.5431], ["N", 0.1667, 0.8333, 0.5431], ["N", 0.0, 0.0, 0.5431], ["N", 0.1667, 0.3333, 0.5431], ["N", 0.3333, 0.6667, 0.5431], ["N", 0.3333, 0.1667, 0.5431], ["N", 0.5, 0.5, 0.5431], ["N", 0.6667, 0.8333, 0.5431], ["N", 0.5, 0.0, 0.5431], ["N", 0.6667, 0.3333, 0.5431], ["N", 0.8333, 0.6667, 0.5431], ["N", 0.8333, 0.1667, 0.5431], ["Ga", 0.0, 0.5, 0.5003], ["Ga", 0.1667, 0.8333, 0.5003], ["Ga", 0.0, 0.0, 0.5003], ["Ga", 0.1667, 0.3333, 0.5003], ["Ga", 0.3333, 0.6667, 0.5003], ["Ga", 0.3333, 0.1667, 0.5003], ["Ga", 0.5, 0.5, 0.5003], ["Ga", 0.6667, 0.8333, 0.5003], ["Ga", 0.5, 0.0, 0.5003], ["Ga", 0.6667, 0.3333, 0.5003], ["Ga", 0.8333, 0.6667, 0.5003], ["Ga", 0.8333, 0.1667, 0.5003], ["N", 0.1667, 0.6667, 0.4863], ["N", 0.3333, 1.0, 0.4863], ["N", 0.1667, 0.1667, 0.4863], ["N", 0.3333, 0.5, 0.4863], ["N", 0.5, 0.8333, 0.4863], ["N", 0.5, 0.3333, 0.4863], ["N", 0.6667, 0.6667, 0.4863], ["N", 0.8333, 1.0, 0.4863], ["N", 0.6667, 0.1667, 0.4863], ["N", 0.8333, 0.5, 0.4863], ["N", 0.0, 0.8333, 0.4863], ["N", 1.0, 0.3333, 0.4863], ["Ga", 0.1667, 0.6667, 0.4435], ["Ga", 0.3333, 1.0, 0.4435], ["Ga", 0.1667, 0.1667, 0.4435], ["Ga", 0.3333, 0.5, 0.4435], ["Ga", 0.5, 0.8333, 0.4435], ["Ga", 0.5, 0.3333, 0.4435], ["Ga", 0.6667, 0.6667, 0.4435], ["Ga", 0.8333, 1.0, 0.4435], ["Ga", 0.6667, 0.1667, 0.4435], ["Ga", 0.8333, 0.5, 0.4435], ["Ga", 0.0, 0.8333, 0.4435], ["Ga", 1.0, 0.3333, 0.4435], ["N", 0.0, 0.5, 0.4295], ["N", 0.1667, 0.8333, 0.4295], ["N", 0.0, 0.0, 0.4295], ["N", 0.1667, 0.3333, 0.4295], ["N", 0.3333, 0.6667, 0.4295], ["N", 0.3333, 0.1667, 0.4295], ["N", 0.5, 0.5, 0.4295], ["N", 0.6667, 0.8333, 0.4295], ["N", 0.5, 0.0, 0.4295], ["N", 0.6667, 0.3333, 0.4295], ["N", 0.8333, 0.6667, 0.4295], ["N", 0.8333, 0.1667, 0.4295], ["Ga", 0.0, 0.5, 0.3866], ["Ga", 0.1667, 0.8333, 0.3866], ["Ga", 0.0, 0.0, 0.3866], ["Ga", 0.1667, 0.3333, 0.3866], ["Ga", 0.3333, 0.6667, 0.3866], ["Ga", 0.3333, 0.1667, 0.3866], ["Ga", 0.5, 0.5, 0.3866], ["Ga", 0.6667, 0.8333, 0.3866], ["Ga", 0.5, 0.0, 0.3866], ["Ga", 0.6667, 0.3333, 0.3866], ["Ga", 0.8333, 0.6667, 0.3866], ["Ga", 0.8333, 0.1667, 0.3866], ["N", 0.1667, 0.6667, 0.3726], ["N", 0.3333, 1.0, 0.3726], ["N", 0.1667, 0.1667, 0.3726], ["N", 0.3333, 0.5, 0.3726], ["N", 0.5, 0.8333, 0.3726], ["N", 0.5, 0.3333, 0.3726], ["N", 0.6667, 0.6667, 0.3726], ["N", 0.8333, 1.0, 0.3726], ["N", 0.6667, 0.1667, 0.3726], ["N", 0.8333, 0.5, 0.3726], ["N", 0.0, 0.8333, 0.3726], ["N", 1.0, 0.3333, 0.3726], ["H", 0.3333, 1.0, 0.3503], ["H", 0.1667, 0.1667, 0.3503], ["H", 0.3333, 0.5, 0.3503], ["H", 0.5, 0.8333, 0.3503], ["H", 0.6667, 0.6667, 0.3503], ["H", 0.6667, 0.1667, 0.3503], ["H", 0.8333, 0.5, 0.3503], ["H", 0.0, 0.8333, 0.3503], ["H", 1.0, 0.3333, 0.3503], ["Ga", 0.0039, 0.4996, 0.9983], ["Ga", 0.1689, 0.8373, 0.9989], ["Ga", 0.9949, 0.0014, 0.9975], ["Ga", 0.1688, 0.3376, 0.001], ["Ga", 0.3382, 0.6701, 0.9973], ["Ga", 0.3336, 0.1645, 0.0004], ["Ga", 0.5001, 0.4985, 0.0003], ["Ga", 0.6692, 0.8295, 0.9971], ["Ga", 0.5042, 0.0084, 0.9994], ["Ga", 0.6763, 0.3393, 0.0003], ["Ga", 0.8426, 0.6697, 0.0017], ["Ga", 0.8283, 0.1633, 0.0021], ["N", 0.1701, 0.6686, 0.0126], ["N", 0.3354, 0.0015, 0.0149], ["N", 0.1651, 0.1666, 0.0131], ["N", 0.3355, 0.5029, 0.015], ["N", 0.5062, 0.8393, 0.0121], ["N", 0.5034, 0.3332, 0.0136], ["N", 0.6698, 0.6643, 0.0139], ["N", 0.8295, 0.9955, 0.0146], ["N", 0.6673, 0.1711, 0.0161], ["N", 0.8426, 0.5046, 0.0153], ["N", 0.0051, 0.8423, 0.0143], ["N", 0.9995, 0.3322, 0.0139], ["Ga", 0.1674, 0.667, 0.0555], ["Ga", 0.3338, 0.0, 0.0567], ["Ga", 0.1657, 0.1658, 0.056], ["Ga", 0.3338, 0.501, 0.0567], ["Ga", 0.5014, 0.8345, 0.0553], ["Ga", 0.5008, 0.3333, 0.0563], ["Ga", 0.6671, 0.6668, 0.0564], ["Ga", 0.8326, 0.9983, 0.0565], ["Ga", 0.6662, 0.167, 0.0573], ["Ga", 0.8349, 0.5004, 0.057], ["Ga", 0.0016, 0.8356, 0.0564], ["Ga", 0.9998, 0.3337, 0.0565], ["N", 0.0, 0.5, 0.0708], ["N", 0.1667, 0.8333, 0.0708], ["N", 0.0, 0.0, 0.0708], ["N", 0.1667, 0.3333, 0.0708], ["N", 0.3333, 0.6667, 0.0708], ["N", 0.3333, 0.1667, 0.0708], ["N", 0.5, 0.5, 0.0708], ["N", 0.6667, 0.8333, 0.0708], ["N", 0.5, 0.0, 0.0708], ["N", 0.6667, 0.3333, 0.0708], ["N", 0.8333, 0.6667, 0.0708], ["N", 0.8333, 0.1667, 0.0708], ["Ga", 0.0, 0.5, 0.1137], ["Ga", 0.1667, 0.8333, 0.1137], ["Ga", 0.0, 0.0, 0.1137], ["Ga", 0.1667, 0.3333, 0.1137], ["Ga", 0.3333, 0.6667, 0.1137], ["Ga", 0.3333, 0.1667, 0.1137], ["Ga", 0.5, 0.5, 0.1137], ["Ga", 0.6667, 0.8333, 0.1137], ["Ga", 0.5, 0.0, 0.1137], ["Ga", 0.6667, 0.3333, 0.1137], ["Ga", 0.8333, 0.6667, 0.1137], ["Ga", 0.8333, 0.1667, 0.1137], ["N", 0.1667, 0.6667, 0.1277], ["N", 0.3333, 1.0, 0.1277], ["N", 0.1667, 0.1667, 0.1277], ["N", 0.3333, 0.5, 0.1277], ["N", 0.5, 0.8333, 0.1277], ["N", 0.5, 0.3333, 0.1277], ["N", 0.6667, 0.6667, 0.1277], ["N", 0.8333, 1.0, 0.1277], ["N", 0.6667, 0.1667, 0.1277], ["N", 0.8333, 0.5, 0.1277], ["N", 0.0, 0.8333, 0.1277], ["N", 1.0, 0.3333, 0.1277], ["Ga", 0.1667, 0.6667, 0.1705], ["Ga", 0.3333, 1.0, 0.1705], ["Ga", 0.1667, 0.1667, 0.1705], ["Ga", 0.3333, 0.5, 0.1705], ["Ga", 0.5, 0.8333, 0.1705], ["Ga", 0.5, 0.3333, 0.1705], ["Ga", 0.6667, 0.6667, 0.1705], ["Ga", 0.8333, 1.0, 0.1705], ["Ga", 0.6667, 0.1667, 0.1705], ["Ga", 0.8333, 0.5, 0.1705], ["Ga", 0.0, 0.8333, 0.1705], ["Ga", 1.0, 0.3333, 0.1705], ["N", 0.0, 0.5, 0.1845], ["N", 0.1667, 0.8333, 0.1845], ["N", 0.0, 0.0, 0.1845], ["N", 0.1667, 0.3333, 0.1845], ["N", 0.3333, 0.6667, 0.1845], ["N", 0.3333, 0.1667, 0.1845], ["N", 0.5, 0.5, 0.1845], ["N", 0.6667, 0.8333, 0.1845], ["N", 0.5, 0.0, 0.1845], ["N", 0.6667, 0.3333, 0.1845], ["N", 0.8333, 0.6667, 0.1845], ["N", 0.8333, 0.1667, 0.1845], ["Ga", 0.0, 0.5, 0.2273], ["Ga", 0.1667, 0.8333, 0.2273], ["Ga", 0.0, 0.0, 0.2273], ["Ga", 0.1667, 0.3333, 0.2273], ["Ga", 0.3333, 0.6667, 0.2273], ["Ga", 0.3333, 0.1667, 0.2273], ["Ga", 0.5, 0.5, 0.2273], ["Ga", 0.6667, 0.8333, 0.2273], ["Ga", 0.5, 0.0, 0.2273], ["Ga", 0.6667, 0.3333, 0.2273], ["Ga", 0.8333, 0.6667, 0.2273], ["Ga", 0.8333, 0.1667, 0.2273], ["N", 0.1667, 0.6667, 0.2413], ["N", 0.3333, 1.0, 0.2413], ["N", 0.1667, 0.1667, 0.2413], ["N", 0.3333, 0.5, 0.2413], ["N", 0.5, 0.8333, 0.2413], ["N", 0.5, 0.3333, 0.2413], ["N", 0.6667, 0.6667, 0.2413], ["N", 0.8333, 1.0, 0.2413], ["N", 0.6667, 0.1667, 0.2413], ["N", 0.8333, 0.5, 0.2413], ["N", 0.0, 0.8333, 0.2413], ["N", 1.0, 0.3333, 0.2413], ["H", 0.3333, 1.0, 0.2637], ["H", 0.1667, 0.1667, 0.2637], ["H", 0.3333, 0.5, 0.2637], ["H", 0.5, 0.8333, 0.2637], ["H", 0.6667, 0.6667, 0.2637], ["H", 0.6667, 0.1667, 0.2637], ["H", 0.8333, 0.5, 0.2637], ["H", 0.0, 0.8333, 0.2637], ["H", 1.0, 0.3333, 0.2637], ["O", 0.8136, 0.8633, 0.8171], ["Al", 0.6422, 0.1796, 0.7807], ["O", 0.9555, 0.684, 0.8019], ["O", 0.466, 0.4087, 0.8169], ["O", 0.2414, 0.3793, 0.8567], ["O", 0.614, 0.8008, 0.6503], ["O", 0.6407, 0.4496, 0.8687], ["Al", 0.425, 0.2006, 0.7367], ["O", 0.0239, 0.3295, 0.8153], ["O", 0.0891, 0.7859, 0.7498], ["Al", 0.3229, 0.327, 0.9456], ["Al", 0.6616, 0.4063, 0.9039], ["Al", 0.4944, 0.6406, 0.942], ["O", 0.4615, 0.9457, 0.8512], ["O", 0.3427, 0.5301, 0.7039], ["O", 0.7883, 0.1415, 0.6541], ["Al", 0.9103, 0.3569, 0.8392], ["O", 0.0187, 0.4936, 0.9574], ["O", 0.3246, 0.9582, 0.912], ["O", 0.9549, 0.654, 0.6957], ["Al", 0.1237, 0.7356, 0.7856], ["Al", 0.1716, 0.1902, 0.6675], ["Al", 0.1744, 0.4886, 0.6676], ["Al", 0.151, 0.9513, 0.7322], ["O", 0.6642, 0.741, 0.7054], ["O", 0.9679, 0.2493, 0.9217], ["O", 0.5149, 0.0748, 0.9619], ["Al", 0.2726, 0.3731, 0.7221], ["O", 0.7135, 0.1037, 0.9131], ["Al", 0.6764, 0.1965, 0.9422], ["O", 0.5383, 0.5085, 0.6568], ["O", 0.8101, 0.342, 0.6999], ["O", 0.334, 0.0173, 0.7413], ["O", 0.156, 0.819, 0.6505], ["O", 0.4639, 0.0114, 0.6552], ["O", 0.7276, 0.2428, 0.8598], ["Al", 0.1855, 0.5963, 0.8719], ["Al", 0.9545, 0.8296, 0.8175], ["Al", 0.7173, 0.0563, 0.743], ["O", 0.8125, 0.385, 0.8124], ["Al", 0.1943, 0.1169, 0.7876], ["Al", 0.4346, 0.9246, 0.7356], ["Al", 0.6951, 0.9003, 0.7986], ["O", 0.5483, 0.2392, 0.92], ["O", 0.817, 0.3876, 0.9105], ["O", 0.3555, 0.2441, 0.7702], ["Sn", 0.6342, 0.3825, 0.8304], ["Al", 0.6257, 0.6006, 0.7296], ["O", 0.6633, 0.7671, 0.9577], ["Al", 0.8662, 0.5165, 0.7849], ["Al", 0.7087, 0.3722, 0.7261], ["O", 0.0221, 0.6571, 0.9137], ["Al", 0.8403, 0.253, 0.8938], ["O", 0.478, 0.6075, 0.9052], ["O", 0.7383, 0.3637, 0.9625], ["O", 0.3871, 0.3112, 0.714], ["O", 0.5894, 0.2942, 0.7574], ["O", 0.3805, 0.7305, 0.7469], ["Al", 0.0793, 0.9702, 0.8745], ["Al", 0.0723, 0.233, 0.8441], ["Al", 0.9211, 0.6868, 0.7329], ["O", 0.7099, 0.8995, 0.7604], ["O", 0.3016, 0.646, 0.6538], ["O", 0.1902, 0.5054, 0.9036], ["O", 0.2879, 0.5068, 0.7936], ["O", 0.9528, 0.2619, 0.8654], ["Al", 0.3248, 0.9445, 0.8729], ["O", 0.9016, 0.6828, 0.9634], ["Al", 0.5137, 0.4058, 0.7791], ["O", 0.5525, 0.1847, 0.814], ["O", 0.3692, 0.669, 0.959], ["O", 0.1629, 0.3352, 0.6516], ["Al", 0.5115, 0.3487, 0.6795], ["O", 0.4978, 0.5422, 0.7581], ["Al", 0.8494, 0.074, 0.9344], ["O", 0.7848, 0.7097, 0.7482], ["O", 0.1202, 0.5294, 0.7023], ["Al", 0.3276, 0.4652, 0.8905], ["Al", 0.0351, 0.1617, 0.734], ["Al", 0.8826, 0.5288, 0.939], ["O", 0.9983, 0.0579, 0.8596], ["O", 0.9606, 0.8743, 0.7147], ["O", 0.9679, 0.7961, 0.8568], ["O", 0.5394, 0.2201, 0.7044], ["O", 0.3257, 0.1781, 0.9597], ["O", 0.6018, 0.0172, 0.7122], ["Al", 0.3081, 0.4018, 0.8212], ["Al", 0.3037, 0.9116, 0.6746], ["O", 0.04, 0.0226, 0.6533], ["Al", 0.007, 0.676, 0.8744], ["O", 0.1074, 0.0689, 0.7518], ["O", 0.1152, 0.9505, 0.8024], ["O", 0.0432, 0.8971, 0.9112], ["O", 0.6901, 0.4979, 0.793], ["Al", 0.1516, 0.8306, 0.9254], ["O", 0.2765, 0.7911, 0.8038], ["O", 0.1827, 0.3494, 0.9605], ["O", 0.9358, 0.9866, 0.9587], ["O", 0.1956, 0.7644, 0.8736], ["O", 0.3062, 0.3199, 0.9092], ["O", 0.1998, 0.973, 0.6935], ["O", 0.5491, 0.0114, 0.7651], ["O", 0.6292, 0.313, 0.6546], ["O", 0.0052, 0.5262, 0.8584], ["O", 0.0527, 0.5457, 0.7791], ["Al", 0.9569, 0.4981, 0.6887], ["O", 0.823, 0.7236, 0.6529], ["O", 0.8127, 0.9245, 0.9096], ["O", 0.5175, 0.7664, 0.8045], ["O", 0.2491, 0.0408, 0.8636], ["O", 0.3395, 0.2214, 0.6559], ["O", 0.0093, 0.4772, 0.6533], ["O", 0.7921, 0.2234, 0.7595], ["O", 0.753, 0.5783, 0.9206], ["Al", 0.6127, 0.0967, 0.8385], ["Sn", 0.7754, 0.9393, 0.8644], ["Al", 0.4277, 0.6506, 0.7748], ["O", 0.3324, 0.6423, 0.8514], ["Al", 0.802, 0.8675, 0.7306], ["Al", 0.1045, 0.4201, 0.7825], ["Al", 0.0959, 0.4107, 0.9356], ["O", 0.8642, 0.054, 0.7243], ["O", 0.8484, 0.512, 0.746], ["Al", 0.2963, 0.6562, 0.7126], ["Al", 0.3911, 0.7829, 0.8277], ["O", 0.7788, 0.1275, 0.9641], ["O", 0.6462, 0.4811, 0.7081], ["Sn", 0.6512, 0.1575, 0.6784], ["Sn", 0.8455, 0.7928, 0.9345], ["O", 0.4717, 0.4804, 0.9602], ["O", 0.7047, 0.0528, 0.8138], ["O", 0.3312, 0.825, 0.7032], ["O", 0.1756, 0.2246, 0.813], ["Al", 0.4009, 0.096, 0.9376], ["O", 0.2034, 0.8795, 0.9609], ["Al", 0.6504, 0.6885, 0.6682], ["O", 0.1333, 0.2275, 0.7021], ["O", 0.1323, 0.3328, 0.7506], ["Sn", 0.0077, 0.8399, 0.6738]]}, "structure_after_r2scan": {"lattice_angstrom": [[9.567, 5.524, 0.0], [-9.567, 5.524, 0.0], [0.0, 0.0, 45.699]], "sites_fractional": [["Ga", 0.9973, 0.4997, 0.6129], ["Ga", 0.166, 0.8317, 0.6106], ["Ga", 0.9998, 0.0024, 0.613], ["Ga", 0.1652, 0.3357, 0.6101], ["Ga", 0.3358, 0.6696, 0.6151], ["Ga", 0.337, 0.1757, 0.6151], ["Ga", 0.5018, 0.5022, 0.6159], ["Ga", 0.6617, 0.8364, 0.6136], ["Ga", 0.4963, 0.0031, 0.6144], ["Ga", 0.6628, 0.3337, 0.6148], ["Ga", 0.8289, 0.6724, 0.6134], ["Ga", 0.8267, 0.1657, 0.6157], ["N", 0.1657, 0.6645, 0.599], ["N", 0.331, 0.0058, 0.6003], ["N", 0.1676, 0.1684, 0.5995], ["N", 0.3369, 0.5028, 0.6001], ["N", 0.4947, 0.8379, 0.5997], ["N", 0.5, 0.3376, 0.5998], ["N", 0.6633, 0.6675, 0.5993], ["N", 0.8332, 0.0021, 0.6005], ["N", 0.6627, 0.1679, 0.5999], ["N", 0.831, 0.5038, 0.6014], ["N", 0.9985, 0.8348, 0.5996], ["N", 0.9942, 0.3312, 0.5993], ["Ga", 0.1671, 0.6657, 0.5568], ["Ga", 0.3342, 0.0019, 0.5573], ["Ga", 0.1674, 0.1665, 0.5569], ["Ga", 0.3355, 0.5016, 0.5574], ["Ga", 0.4988, 0.8339, 0.5573], ["Ga", 0.5001, 0.3343, 0.5575], ["Ga", 0.6656, 0.6662, 0.5572], ["Ga", 0.833, 0.0006, 0.5576], ["Ga", 0.6661, 0.1667, 0.5575], ["Ga", 0.8326, 0.5003, 0.5577], ["Ga", 0.9992, 0.8333, 0.5568], ["Ga", 0.9981, 0.3323, 0.5569], ["N", 0.0, 0.5, 0.5431], ["N", 0.1667, 0.8333, 0.5431], ["N", 0.0, 0.0, 0.5431], ["N", 0.1667, 0.3333, 0.5431], ["N", 0.3333, 0.6667, 0.5431], ["N", 0.3333, 0.1667, 0.5431], ["N", 0.5, 0.5, 0.5431], ["N", 0.6667, 0.8333, 0.5431], ["N", 0.5, 0.0, 0.5431], ["N", 0.6667, 0.3333, 0.5431], ["N", 0.8333, 0.6667, 0.5431], ["N", 0.8333, 0.1667, 0.5431], ["Ga", 0.0, 0.5, 0.5003], ["Ga", 0.1667, 0.8333, 0.5003], ["Ga", 0.0, 0.0, 0.5003], ["Ga", 0.1667, 0.3333, 0.5003], ["Ga", 0.3333, 0.6667, 0.5003], ["Ga", 0.3333, 0.1667, 0.5003], ["Ga", 0.5, 0.5, 0.5003], ["Ga", 0.6667, 0.8333, 0.5003], ["Ga", 0.5, 0.0, 0.5003], ["Ga", 0.6667, 0.3333, 0.5003], ["Ga", 0.8333, 0.6667, 0.5003], ["Ga", 0.8333, 0.1667, 0.5003], ["N", 0.1667, 0.6667, 0.4863], ["N", 0.3333, 1.0, 0.4863], ["N", 0.1667, 0.1667, 0.4863], ["N", 0.3333, 0.5, 0.4863], ["N", 0.5, 0.8333, 0.4863], ["N", 0.5, 0.3333, 0.4863], ["N", 0.6667, 0.6667, 0.4863], ["N", 0.8333, 1.0, 0.4863], ["N", 0.6667, 0.1667, 0.4863], ["N", 0.8333, 0.5, 0.4863], ["N", 0.0, 0.8333, 0.4863], ["N", 1.0, 0.3333, 0.4863], ["Ga", 0.1667, 0.6667, 0.4435], ["Ga", 0.3333, 1.0, 0.4435], ["Ga", 0.1667, 0.1667, 0.4435], ["Ga", 0.3333, 0.5, 0.4435], ["Ga", 0.5, 0.8333, 0.4435], ["Ga", 0.5, 0.3333, 0.4435], ["Ga", 0.6667, 0.6667, 0.4435], ["Ga", 0.8333, 1.0, 0.4435], ["Ga", 0.6667, 0.1667, 0.4435], ["Ga", 0.8333, 0.5, 0.4435], ["Ga", 0.0, 0.8333, 0.4435], ["Ga", 1.0, 0.3333, 0.4435], ["N", 0.0, 0.5, 0.4295], ["N", 0.1667, 0.8333, 0.4295], ["N", 0.0, 0.0, 0.4295], ["N", 0.1667, 0.3333, 0.4295], ["N", 0.3333, 0.6667, 0.4295], ["N", 0.3333, 0.1667, 0.4295], ["N", 0.5, 0.5, 0.4295], ["N", 0.6667, 0.8333, 0.4295], ["N", 0.5, 0.0, 0.4295], ["N", 0.6667, 0.3333, 0.4295], ["N", 0.8333, 0.6667, 0.4295], ["N", 0.8333, 0.1667, 0.4295], ["Ga", 0.0, 0.5, 0.3866], ["Ga", 0.1667, 0.8333, 0.3866], ["Ga", 0.0, 0.0, 0.3866], ["Ga", 0.1667, 0.3333, 0.3866], ["Ga", 0.3333, 0.6667, 0.3866], ["Ga", 0.3333, 0.1667, 0.3866], ["Ga", 0.5, 0.5, 0.3866], ["Ga", 0.6667, 0.8333, 0.3866], ["Ga", 0.5, 0.0, 0.3866], ["Ga", 0.6667, 0.3333, 0.3866], ["Ga", 0.8333, 0.6667, 0.3866], ["Ga", 0.8333, 0.1667, 0.3866], ["N", 0.1667, 0.6667, 0.3726], ["N", 0.3333, 1.0, 0.3726], ["N", 0.1667, 0.1667, 0.3726], ["N", 0.3333, 0.5, 0.3726], ["N", 0.5, 0.8333, 0.3726], ["N", 0.5, 0.3333, 0.3726], ["N", 0.6667, 0.6667, 0.3726], ["N", 0.8333, 1.0, 0.3726], ["N", 0.6667, 0.1667, 0.3726], ["N", 0.8333, 0.5, 0.3726], ["N", 0.0, 0.8333, 0.3726], ["N", 1.0, 0.3333, 0.3726], ["H", 0.3333, 1.0, 0.3503], ["H", 0.1667, 0.1667, 0.3503], ["H", 0.3333, 0.5, 0.3503], ["H", 0.5, 0.8333, 0.3503], ["H", 0.6667, 0.6667, 0.3503], ["H", 0.6667, 0.1667, 0.3503], ["H", 0.8333, 0.5, 0.3503], ["H", 0.0, 0.8333, 0.3503], ["H", 1.0, 0.3333, 0.3503], ["Ga", 0.0039, 0.496, 0.9989], ["Ga", 0.1701, 0.8359, 0.0005], ["Ga", 0.9922, 0.9966, 0.9968], ["Ga", 0.1681, 0.3332, 0.0018], ["Ga", 0.3379, 0.6658, 0.9977], ["Ga", 0.3331, 0.1597, 0.0023], ["Ga", 0.4985, 0.4937, 0.0009], ["Ga", 0.6676, 0.8246, 0.9972], ["Ga", 0.5038, 0.0025, 0.0012], ["Ga", 0.6747, 0.3357, 0.0006], ["Ga", 0.843, 0.666, 0.0012], ["Ga", 0.8281, 0.1609, 0.0023], ["N", 0.1697, 0.6656, 0.0125], ["N", 0.3362, 0.9978, 0.0159], ["N", 0.1625, 0.161, 0.013], ["N", 0.3347, 0.499, 0.0151], ["N", 0.506, 0.8337, 0.0124], ["N", 0.5028, 0.3298, 0.0141], ["N", 0.6699, 0.6611, 0.0131], ["N", 0.829, 0.992, 0.0138], ["N", 0.6674, 0.1683, 0.0161], ["N", 0.8418, 0.5012, 0.0148], ["N", 0.0033, 0.8389, 0.0137], ["N", 0.9994, 0.3291, 0.0141], ["Ga", 0.1674, 0.6664, 0.0558], ["Ga", 0.3339, 0.9996, 0.0576], ["Ga", 0.1649, 0.165, 0.0564], ["Ga", 0.3336, 0.5006, 0.057], ["Ga", 0.5012, 0.8333, 0.0558], ["Ga", 0.501, 0.3332, 0.0568], ["Ga", 0.6672, 0.6664, 0.0563], ["Ga", 0.8326, 0.998, 0.0564], ["Ga", 0.6663, 0.167, 0.0576], ["Ga", 0.8347, 0.5001, 0.0571], ["Ga", 0.0009, 0.8352, 0.0564], ["Ga", 0.9998, 0.3333, 0.0569], ["N", 0.0, 0.5, 0.0708], ["N", 0.1667, 0.8333, 0.0708], ["N", 0.0, 0.0, 0.0708], ["N", 0.1667, 0.3333, 0.0708], ["N", 0.3333, 0.6667, 0.0708], ["N", 0.3333, 0.1667, 0.0708], ["N", 0.5, 0.5, 0.0708], ["N", 0.6667, 0.8333, 0.0708], ["N", 0.5, 0.0, 0.0708], ["N", 0.6667, 0.3333, 0.0708], ["N", 0.8333, 0.6667, 0.0708], ["N", 0.8333, 0.1667, 0.0708], ["Ga", 0.0, 0.5, 0.1137], ["Ga", 0.1667, 0.8333, 0.1137], ["Ga", 0.0, 0.0, 0.1137], ["Ga", 0.1667, 0.3333, 0.1137], ["Ga", 0.3333, 0.6667, 0.1137], ["Ga", 0.3333, 0.1667, 0.1137], ["Ga", 0.5, 0.5, 0.1137], ["Ga", 0.6667, 0.8333, 0.1137], ["Ga", 0.5, 0.0, 0.1137], ["Ga", 0.6667, 0.3333, 0.1137], ["Ga", 0.8333, 0.6667, 0.1137], ["Ga", 0.8333, 0.1667, 0.1137], ["N", 0.1667, 0.6667, 0.1277], ["N", 0.3333, 1.0, 0.1277], ["N", 0.1667, 0.1667, 0.1277], ["N", 0.3333, 0.5, 0.1277], ["N", 0.5, 0.8333, 0.1277], ["N", 0.5, 0.3333, 0.1277], ["N", 0.6667, 0.6667, 0.1277], ["N", 0.8333, 1.0, 0.1277], ["N", 0.6667, 0.1667, 0.1277], ["N", 0.8333, 0.5, 0.1277], ["N", 0.0, 0.8333, 0.1277], ["N", 1.0, 0.3333, 0.1277], ["Ga", 0.1667, 0.6667, 0.1705], ["Ga", 0.3333, 1.0, 0.1705], ["Ga", 0.1667, 0.1667, 0.1705], ["Ga", 0.3333, 0.5, 0.1705], ["Ga", 0.5, 0.8333, 0.1705], ["Ga", 0.5, 0.3333, 0.1705], ["Ga", 0.6667, 0.6667, 0.1705], ["Ga", 0.8333, 1.0, 0.1705], ["Ga", 0.6667, 0.1667, 0.1705], ["Ga", 0.8333, 0.5, 0.1705], ["Ga", 0.0, 0.8333, 0.1705], ["Ga", 1.0, 0.3333, 0.1705], ["N", 0.0, 0.5, 0.1845], ["N", 0.1667, 0.8333, 0.1845], ["N", 0.0, 0.0, 0.1845], ["N", 0.1667, 0.3333, 0.1845], ["N", 0.3333, 0.6667, 0.1845], ["N", 0.3333, 0.1667, 0.1845], ["N", 0.5, 0.5, 0.1845], ["N", 0.6667, 0.8333, 0.1845], ["N", 0.5, 0.0, 0.1845], ["N", 0.6667, 0.3333, 0.1845], ["N", 0.8333, 0.6667, 0.1845], ["N", 0.8333, 0.1667, 0.1845], ["Ga", 0.0, 0.5, 0.2273], ["Ga", 0.1667, 0.8333, 0.2273], ["Ga", 0.0, 0.0, 0.2273], ["Ga", 0.1667, 0.3333, 0.2273], ["Ga", 0.3333, 0.6667, 0.2273], ["Ga", 0.3333, 0.1667, 0.2273], ["Ga", 0.5, 0.5, 0.2273], ["Ga", 0.6667, 0.8333, 0.2273], ["Ga", 0.5, 0.0, 0.2273], ["Ga", 0.6667, 0.3333, 0.2273], ["Ga", 0.8333, 0.6667, 0.2273], ["Ga", 0.8333, 0.1667, 0.2273], ["N", 0.1667, 0.6667, 0.2413], ["N", 0.3333, 1.0, 0.2413], ["N", 0.1667, 0.1667, 0.2413], ["N", 0.3333, 0.5, 0.2413], ["N", 0.5, 0.8333, 0.2413], ["N", 0.5, 0.3333, 0.2413], ["N", 0.6667, 0.6667, 0.2413], ["N", 0.8333, 1.0, 0.2413], ["N", 0.6667, 0.1667, 0.2413], ["N", 0.8333, 0.5, 0.2413], ["N", 0.0, 0.8333, 0.2413], ["N", 1.0, 0.3333, 0.2413], ["H", 0.3333, 1.0, 0.2637], ["H", 0.1667, 0.1667, 0.2637], ["H", 0.3333, 0.5, 0.2637], ["H", 0.5, 0.8333, 0.2637], ["H", 0.6667, 0.6667, 0.2637], ["H", 0.6667, 0.1667, 0.2637], ["H", 0.8333, 0.5, 0.2637], ["H", 0.0, 0.8333, 0.2637], ["H", 1.0, 0.3333, 0.2637], ["O", 0.8121, 0.8406, 0.8256], ["Al", 0.6329, 0.1665, 0.779], ["O", 0.9539, 0.6774, 0.8], ["O", 0.4715, 0.4387, 0.821], ["O", 0.2258, 0.372, 0.8611], ["O", 0.6229, 0.8044, 0.6512], ["O", 0.607, 0.4067, 0.8703], ["Al", 0.4313, 0.1973, 0.7375], ["O", 0.0204, 0.3124, 0.817], ["O", 0.0938, 0.7754, 0.75], ["Al", 0.3192, 0.3085, 0.9477], ["Al", 0.6446, 0.3806, 0.9056], ["Al", 0.4873, 0.6275, 0.9423], ["O", 0.4597, 0.918, 0.8525], ["O", 0.3656, 0.5351, 0.7081], ["O", 0.7926, 0.1435, 0.6546], ["Al", 0.9003, 0.3306, 0.8398], ["O", 0.0102, 0.4791, 0.9577], ["O", 0.3125, 0.9214, 0.9141], ["O", 0.958, 0.6483, 0.6966], ["Al", 0.1193, 0.7096, 0.7841], ["Al", 0.1722, 0.1879, 0.6671], ["Al", 0.1653, 0.4824, 0.6649], ["Al", 0.1606, 0.9451, 0.7338], ["O", 0.6682, 0.7407, 0.7062], ["O", 0.9658, 0.2406, 0.92], ["O", 0.5106, 0.0513, 0.9625], ["Al", 0.2714, 0.3693, 0.7222], ["O", 0.7081, 0.0878, 0.9134], ["Al", 0.6661, 0.1802, 0.9432], ["O", 0.5411, 0.5081, 0.6568], ["O", 0.8134, 0.3381, 0.7009], ["O", 0.3436, 0.013, 0.7427], ["O", 0.1617, 0.8206, 0.6511], ["O", 0.4688, 0.0104, 0.6552], ["O", 0.7288, 0.2249, 0.8606], ["Al", 0.1924, 0.5523, 0.8711], ["Al", 0.9668, 0.8184, 0.8201], ["Al", 0.7268, 0.0454, 0.7476], ["O", 0.8188, 0.3992, 0.8181], ["Al", 0.2062, 0.1237, 0.7896], ["Al", 0.4426, 0.9209, 0.7364], ["Al", 0.6928, 0.8671, 0.8027], ["O", 0.535, 0.2098, 0.921], ["O", 0.8065, 0.3717, 0.9103], ["O", 0.3775, 0.2428, 0.7742], ["Sn", 0.6255, 0.3689, 0.8309], ["Al", 0.6163, 0.5928, 0.7292], ["O", 0.6592, 0.7596, 0.9556], ["Al", 0.8585, 0.5022, 0.7856], ["Al", 0.709, 0.3731, 0.7247], ["O", 0.0213, 0.6418, 0.9141], ["Al", 0.8338, 0.2386, 0.8946], ["O", 0.4742, 0.5868, 0.9055], ["O", 0.7271, 0.3534, 0.9618], ["O", 0.3859, 0.3062, 0.7175], ["O", 0.6018, 0.2664, 0.7536], ["O", 0.378, 0.7296, 0.7463], ["Al", 0.0935, 0.9464, 0.8755], ["Al", 0.0857, 0.2219, 0.8434], ["Al", 0.9217, 0.6801, 0.7337], ["O", 0.73, 0.8934, 0.7656], ["O", 0.3053, 0.6377, 0.6541], ["O", 0.1974, 0.4889, 0.9064], ["O", 0.2792, 0.5014, 0.792], ["O", 0.9261, 0.1951, 0.8641], ["Al", 0.3247, 0.9059, 0.876], ["O", 0.9, 0.6756, 0.9619], ["Al", 0.497, 0.4186, 0.7836], ["O", 0.5648, 0.1678, 0.8148], ["O", 0.3651, 0.6593, 0.9592], ["O", 0.1593, 0.3299, 0.6511], ["Al", 0.5133, 0.3443, 0.6782], ["O", 0.4995, 0.5482, 0.7598], ["Al", 0.8447, 0.0662, 0.9345], ["O", 0.7794, 0.6944, 0.7484], ["O", 0.1295, 0.5232, 0.7011], ["Al", 0.3257, 0.4353, 0.895], ["Al", 0.0414, 0.1497, 0.7342], ["Al", 0.8732, 0.5127, 0.9393], ["O", 0.0307, 0.0461, 0.8579], ["O", 0.9656, 0.8675, 0.7168], ["O", 0.9862, 0.7716, 0.8577], ["O", 0.5315, 0.2137, 0.7019], ["O", 0.3261, 0.1638, 0.9615], ["O", 0.6146, 0.0255, 0.7159], ["Al", 0.3163, 0.4434, 0.8264], ["Al", 0.3102, 0.9146, 0.675], ["O", 0.0435, 0.0185, 0.6537], ["Al", 0.0205, 0.6461, 0.8752], ["O", 0.1268, 0.0712, 0.7526], ["O", 0.1089, 0.959, 0.8047], ["O", 0.0376, 0.8828, 0.9121], ["O", 0.6719, 0.465, 0.7916], ["Al", 0.1373, 0.8111, 0.9289], ["O", 0.2692, 0.7759, 0.8037], ["O", 0.1771, 0.3334, 0.9607], ["O", 0.9221, 0.9734, 0.9561], ["O", 0.2066, 0.7236, 0.8716], ["O", 0.3054, 0.2885, 0.9111], ["O", 0.2034, 0.9681, 0.6951], ["O", 0.554, 0.9909, 0.7683], ["O", 0.6347, 0.313, 0.6543], ["O", 0.0068, 0.4825, 0.8627], ["O", 0.0412, 0.5228, 0.78], ["Al", 0.9612, 0.4939, 0.6895], ["O", 0.8272, 0.7213, 0.6539], ["O", 0.8065, 0.9161, 0.9035], ["O", 0.5117, 0.7524, 0.8041], ["O", 0.2605, 0.0087, 0.8646], ["O", 0.3412, 0.2221, 0.6559], ["O", 0.0062, 0.4772, 0.653], ["O", 0.8011, 0.1987, 0.7697], ["O", 0.7439, 0.5609, 0.9199], ["Al", 0.6066, 0.0761, 0.8414], ["Sn", 0.8255, 0.9721, 0.8617], ["Al", 0.4174, 0.6451, 0.7737], ["O", 0.3295, 0.6057, 0.8451], ["Al", 0.8064, 0.8571, 0.7325], ["Al", 0.0952, 0.3985, 0.7827], ["Al", 0.0907, 0.3978, 0.9371], ["O", 0.8673, 0.043, 0.7268], ["O", 0.8473, 0.504, 0.7465], ["Al", 0.3085, 0.6564, 0.7101], ["Al", 0.3831, 0.7661, 0.8271], ["O", 0.7838, 0.1297, 0.9638], ["O", 0.6431, 0.4765, 0.7078], ["Sn", 0.6536, 0.154, 0.679], ["Sn", 0.8332, 0.776, 0.9328], ["O", 0.4656, 0.4685, 0.9606], ["O", 0.7075, 0.9968, 0.8299], ["O", 0.3453, 0.8275, 0.7023], ["O", 0.2007, 0.2429, 0.8143], ["Al", 0.3853, 0.0631, 0.9405], ["O", 0.2048, 0.8828, 0.9622], ["Al", 0.6549, 0.6883, 0.6686], ["O", 0.1345, 0.2233, 0.7019], ["O", 0.1292, 0.32, 0.7509], ["Sn", 0.0118, 0.8367, 0.6748]]}, "definitions": "The barrier for holes is the channel's valence edge less the insulator's, and that for electrons is the insulator's conduction edge less the channel's. By our own rule, the glass's valence edge passes over one filled level for every 20 anions, which in oxides usually puts it 0.2 to 0.7 eV under the highest, and with nitrogen can put it further. Its conduction edge passes over up to as many empty levels that are spread over fewer than ten atoms.", "run_times": ["r²SCAN and HSE06 on the channel's crystal (4 atoms): 11 s on 16 vCPUs (Intel Xeon).", "melt, quench and vibrations of the glass with PET-MAD, 6 runs (125 atoms): 1,728 to 5,541 s each on 4 vCPUs (AMD EPYC, Intel Xeon).", "r²SCAN relaxation of the glass in the DFT code, 6 runs (125 atoms): 141 to 239 s each on 16 vCPUs (AMD EPYC).", "levels of the glass in the DFT code, once with HSE06 and twice with dielectric-dependent PBE0, 6 runs (125 atoms): 172 to 336 s each on 16 vCPUs (AMD EPYC, Intel Xeon).", "melt and quench of the insulator on the channel with PET-MAD, 10 runs (307 atoms): 1,553 to 4,521 s each on 16 vCPUs (AMD EPYC).", "r²SCAN relaxation of the stack in the DFT code, 10 runs (397 atoms): 429 to 1,533 s each on 16 vCPUs (AMD EPYC, Intel Xeon)."]}